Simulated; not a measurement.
{"formula": "CsLiAlSb2", "space_group": "C2/m", "property": "relaxed structure and formation energy", "method": {"name": "r²SCAN+rVV10", "program": "dft"}, "notes": ["A learned potential took the relaxation's first steps, and DFT finished it. No distortion of lower symmetry was looked for, except any that an order of spins or orbitals brings, so the crystal may be unstable against one.", "The values with spin–orbit coupling rest on a further run, with no atom moved. All the others leave it out.", "The hull is built from a list of measured and predicted phases of these elements, in the same method. Most of those were relaxed by a learned potential and then loosely by DFT, which in a few left the potential's cell as it was.", "The states at the Fermi level are averaged over about 0.1 eV.", "A label such as Sb1 counts that element's sites, in the structure's order.", "The formation energy is relative to bcc Cs, bcc Li, fcc Al and rhombohedral Sb.", "Our list of phases has no other structure of this formula, so none was compared."], "values": {"formation_energy_eV_per_atom": -0.486, "energy_above_hull_meV_per_atom": 72, "cohesive_energy_eV_per_atom": 2.83, "band_gap_eV": 0.0, "states_at_fermi_level_per_eV_per_atom": 0.15, "unenhanced_sommerfeld_coefficient_mJ_per_K2_per_mol_of_atoms": 0.35, "density_g_per_cm3": 4.37, "volume_Å3_per_atom": 31.16, "magnetic_order": "none", "formation_energy_with_spin_orbit_eV_per_atom": -0.488, "band_gap_with_spin_orbit_eV": 0.0, "states_at_fermi_level_with_spin_orbit_per_eV_per_atom": 0.16, "dimensions_of_bonding": 3, "is_polar": false, "nearest_neighbours_Å": {"Al–Sb": 2.67, "Li–Sb": 2.77, "Cs–Cs": 3.81}, "neighbours": {"Cs": "3 Cs (2 at 3.81 and 1 at 4.67 Å), 7 Sb at 3.86 to 4.09 Å, 2 Li at 4.08 Å and 2 Al at 4.42 Å", "Li": "4 Sb (2 at 2.77 and 2 at 2.84 Å), 2 Al at 3.03 Å, 2 Li at 3.36 Å and 2 Cs at 4.08 Å [2 more Li at 3.81 Å]", "Al": "4 Sb (1 at 2.67, 2 at 2.69 and 1 at 2.73 Å) and 2 Li at 3.03 Å", "Sb1": "2 Al at 2.67 and 2.73 Å, 3 Li (1 at 2.77 and 2 at 2.84 Å), 2 Sb at 3.81 Å and 2 Cs at 3.86 Å", "Sb2": "2 Al at 2.69 Å, 1 Li at 2.77 Å, 2 Sb at 3.81 Å and 5 Cs (2 at 3.90, 1 at 4.02 and 2 at 4.09 Å)"}, "shortest_distances_of_other_pairs_Å": {"Al–Al": 3.57}, "lowest_mixture_of_other_formulas": [{"formula": "Cs2LiAlSb2", "space_group": "Ibam", "share_of_atoms": 0.525, "formation_energy_eV_per_atom": -0.672, "structure_is_from": "OQMD"}, {"formula": "Li3AlSb2", "space_group": "I-42d", "share_of_atoms": 0.225, "formation_energy_eV_per_atom": -0.583, "structure_is_from": "our own calculations"}, {"formula": "CsAlSb4", "space_group": "Pnma", "share_of_atoms": 0.15, "formation_energy_eV_per_atom": -0.336, "structure_is_by_analogy": true}, {"formula": "AlSb", "space_group": "F-43m", "share_of_atoms": 0.1, "formation_energy_eV_per_atom": -0.238, "structure_is_from": "the Materials Project"}], "energy_above_that_mixture_meV_per_atom": 72}, "structure": {"cell": {"a": 15.077, "b": 3.814, "c": 12.461, "beta": 119.57}, "sites": [["Cs", "4i", 0.177, 0, 0.1272], ["Li", "4i", 0.3479, 0, 0.5996], ["Al", "4i", 0.0213, 0, 0.6542], ["Sb", "4i", 0.1534, 0, 0.57], ["Sb", "4i", 0.4644, 0, 0.1857]], "relaxed_in": "r²SCAN+rVV10", "before_relaxation": {"source": "a calculated one from the Alexandria database", "space_group": "C2/m", "cell": {"a": 15.264, "b": 3.863, "c": 12.637, "beta": 119.44}, "sites": [["Cs", "4i", 0.1777, 0, 0.1278], ["Li", "4i", 0.3483, 0, 0.6002], ["Al", "4i", 0.0205, 0, 0.6555], ["Sb", "4i", 0.1526, 0, 0.5698], ["Sb", "4i", 0.4653, 0, 0.1869]]}}, "notes_on_the_results": {"notes": ["No moments survive from a start with parallel spins."], "on_the_method": {"known_error": "On compounds with a large volume per atom in our tests, it missed measured formation enthalpies by 0.06 eV per atom and volumes by 1.7% on average. Its competing phases and elements may have used any of our builds. Put on one zero, their energies agreed within 0.13 meV per atom in nine of ten, but about one magnetic run in fifty ended in another state."}}, "run_times": {"relaxation_and_ground_state": ["The learned potential PET-MAD, first guess at the structure, which DFT may not use (10 atoms): 14 s on 4 vCPUs (AMD EPYC).", "r²SCAN+rVV10 single point, 2 runs (10 atoms): 20 s (108 k-points, light settings) and 37 s (36 k-points, spin-polarised) on 4 vCPUs (Intel Xeon).", "r²SCAN+rVV10 single point, 2 runs (10 atoms): 10 s (108 k-points, spin-polarised, light settings) and 14 s (320 k-points) on 16 vCPUs (Intel Xeon).", "r²SCAN+rVV10 relaxation (10 atoms, 135 k-points, 6 steps): 20 s on 16 vCPUs (Intel Xeon).", "r²SCAN+rVV10 single point with band energies (10 atoms, 160 k-points, bands at 232 k-points): 22 s on 16 vCPUs (Intel Xeon).", "r²SCAN+rVV10 single point with density of states (10 atoms, 54 k-points, 432-point k-mesh for the density of states): 14 s on 16 vCPUs (Intel Xeon).", "r²SCAN+rVV10+SOC single point with density of states (10 atoms, 54 k-points, 432-point k-mesh for the density of states): 27 s on 16 vCPUs (Intel Xeon).", "Together these used 33 vCPU-minutes."]}}